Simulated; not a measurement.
{"formula": "Ge2V2O7", "space_group": "C2/c", "property": "band gap and magnetic moments under pressure", "method": {"name": "r²SCAN+U (U = 1 eV on V), from cells of slightly less and more volume with the shape and atoms relaxed, at 0 K", "program": "dft", "known_error": "In our tests of r²SCAN on nine mostly stiff crystals without moments, the gap's dE/d ln V was on average 1.0 eV from the measured one and its dE/dP 7 meV per GPa, though a soft crystal's error per GPa can be many times that, and those tests say nothing of a magnet's slopes."}, "notes": ["The remaining notes are on the crystal's structure and ground state.", "In our tests on oxides, the gap in r²SCAN with a U missed measured ones by 0.5 eV on average, and was about as often too wide as too narrow.", "r²SCAN+U can choose the wrong magnetic order, or give one to a crystal that really has none."], "caution": "Some of these results are doubtful; see the notes after them.", "structure": {"cell": {"a": 7.238, "b": 8.256, "c": 9.985, "beta": 110.05}, "sites": [["Ge", "8f", 0.1966, -0.0024, 0.2058], ["V", "8f", 0.0529, 0.3268, 0.9795], ["O", "4e", 0, 0.0752, 0.25], ["O", "8f", 0.099, 0.4776, 0.1354], ["O", "8f", 0.1482, 0.1833, 0.6152], ["O", "8f", 0.245, 0.1518, 0.099]], "relaxed_in": "r²SCAN+U (U = 1 eV on V)", "starting_structure": "a calculated one from the Materials Project"}, "values": {"gap_slope_with_pressure_meV_per_GPa": 4.4, "gap_slope_with_log_volume_eV": -0.37, "least_direct_gap_slope_with_log_volume_eV": -0.37, "log_moment_slope_with_log_volume": 0.09, "hydrostatic_bulk_modulus_GPa": 83.9}, "ground_state": {"method": "r²SCAN+U", "program": "dft", "energy_above_hull_meV_per_atom": 58, "band_gap_eV": 1.96, "magnetic_order": "antiferromagnetic"}, "notes_on_the_results": {"notes": ["With 2% less and more volume (steps of 0.02 in ln V), and the shape and atoms relaxed, in the same magnetic order, the pressure changes by +1.65 and −1.71 GPa, which is a bulk modulus of 83.9 GPa. Each 1% of volume changes a by 0.84%, b by 0.06% and c by 0.28%, and the angles too.", "The r²SCAN+U gap changes by +5 meV when squeezed and by −9 meV when stretched, so dE/d ln V is −0.37 eV and dE/dP is 4.4 meV per GPa. The two sides differ, so that slope is rough.", "The gap stays direct, so the least direct gap has nearly the same slope.", "The integral of the spin density's size, which is 0.38 μB per atom, changes by −0.18% when squeezed and by +0.18% when stretched, so d ln m/d ln V is 0.09.", "A slope of under 1 eV in the volume is within the method's error, so even its sign is unsure."]}, "run_times": {"this_property": ["r²SCAN+U relaxation in a fixed cell, 7 runs (22 atoms, 144 k-points, spin-polarised): from 56 s (2 steps) to 2.0 min (5 steps) on 16 vCPUs (AMD EPYC), summing to 12 min.", "r²SCAN+U single point with band energies, 3 runs (22 atoms, 144 k-points, bands at 54 k-points, spin-polarised): 46 to 70 s each on 16 vCPUs (AMD EPYC), summing to 2.8 min.", "Together these used 3.9 vCPU-hours."]}}